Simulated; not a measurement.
{"material": "P4/mcc TaTe₄(100) on Fm-3m TaC(100)", "family": "joints between two conductors", "design": {"substrate": "TaC", "film": "TaTe4", "fit": 1}, "method": "One abrupt interface between two stoichiometric slabs in vacuum, at 0 K, with the film strained to the substrate. Indices are on the axes of each space group's standard setting. Each crystal was relaxed beforehand in r²SCAN+rVV10 in VASP. The learned potential PET-MAD ranked its faces and endings, and with D3 chose the arrangement, and but for magnetic metals and some other magnets set the film's thinning and inner displacements and each slab's far face, which DFT holds as they are. r²SCAN+rVV10 in our DFT code (PAW, 480 eV, dipole correction) relaxed up to 6 Å on each side of the interface, and the same atoms of each slab alone, for up to three pairs of endings. The values are those of the pair with the highest work of separation less the cost of its two cuts, which is the potential's less what the bare slabs gain in DFT.", "check_against_measurements": {"summary": "The works were compared with published values for 30 pairs. The 6 pairs of solid elements, whose values rest on estimated surface energies, were 0.27 J/m² off (root mean square), but the 24 of a metal on a carbide, nitride or boride, mostly measured as liquid drops and then raised by 28% (the median by which the solid metals' calculated surface energies exceed their liquids' measured surface tensions), were 1.3 J/m² too high on average, and their differences hardly beat predicting none (1.15 against 1.26 J/m²). The work functions of 41 faces, nearly all of elements, were 0.31 eV off, and 0.11 eV too low on average. Works between other compounds, and the distance, are unchecked. About a fifth of the library was added after this comparison: most of its magnets, ordered alloys and semimetals, every crystal of over 24 atoms, and those with Pr, Nd or a noble gas.", "properties": {"work of separation": {"bar": "missed, with an error in a change of 1.18 J/m², against a bar of 0.45 and 1.44 for predicting no change", "least_change_taken_as_resolved": "1.45 J/m²"}, "contact potential": {"bar": "missed, with an error in a change of 0.41 eV, against a bar of 0.30 and 0.82 for predicting no change", "least_change_taken_as_resolved": "0.45 eV"}}}, "warnings": ["Nothing tests how far the two crystals would react in time, or whether this interface could be grown. Other faces, endings or oxygen contents can give very different values."], "substrate": {"formula": "TaC", "space_group": "Fm-3m", "lattice_lengths_A": [4.455, 4.455, 4.455], "face": "(100)", "cells_in_the_ending": 1, "outer_planes_before_relaxing": "TaC, TaC at 2.2 Å", "on_the_relaxed_bare_face": "each element's outermost atom lies at a depth of 0.0 Å for C and 0.2 Å for Ta", "bare_work_function_eV": 3.71}, "film": {"formula": "TaTe4", "space_group": "P4/mcc", "lattice_lengths_A": [6.552, 6.552, 6.866], "face": "(100)", "cells_in_the_ending": 1, "outer_planes_before_relaxing": "Te₂, Te₂ at 1.2 Å, Ta₂ at 2.1 Å", "on_the_relaxed_bare_face": "each element's outermost atom lies at a depth of 0.0 Å for Te and 2.2 Å for Ta", "note": "The lattice lengths are the unstrained crystal's, and the bare levels the strained film's.", "bare_work_function_eV": 4.86}, "fit": "2 cells of TaTe₄(100) on 9 of TaC(100), with [01-1] along [011], in 89.3 Å² and 148 atoms; the film is strained by +2.0% and −2.7% in the plane and −0.2% along its normal", "values": {"work_of_separation_J_per_m2": 0.78, "shortest_distance_across_A": 2.96, "contact_potential_eV": 1.15}, "standard_errors": {}, "definitions": {"work_of_separation_J_per_m2": "The energy to part the interface into two relaxed slabs, with the film still strained.", "shortest_distance_across_A": "The shortest distance between an atom of the substrate and one of the film.", "contact_potential_eV": "The film's work function less the substrate's, on the bare faces that join."}, "search": ["the learned potential PET-MAD, with D3's dispersion, relaxed 32 placings, and has a work of separation of 0.70 J/m² for this one", "TaC ends, before relaxing and in one cell of its face, in TaC, TaC at 2.2 Å", "TaTe₄ ends, before relaxing and in one cell of its face, in Te₂, Te₂ at 1.2 Å, Ta₂ at 2.1 Å"], "other_endings": [], "bonding": "shortest distance across 2.96 Å (Te–Ta, the film's atom first); contacts within 1.17 times their covalent radii and 0.7 Å of both atoms' shortest: Te–Ta 4.5 per nm² at 2.96–3.00 Å", "structure": {"cell_A": [[9.451, 0.0, 0.0], [0.0, 9.451, 0.0], [0.0, 0.0, 38.4]], "symbols": "Ta C Ta C Ta C Ta C Ta C Ta C Ta C Ta C Ta C Ta C Ta C Ta C Ta C Ta C Ta C Ta C Ta C Ta C Ta C Ta C Ta C Ta C Ta C Ta C Ta C Ta C Ta C Ta C Ta C Ta C Ta C Ta C Ta C Ta C Ta C Ta C Ta C Ta C Ta C Ta C Ta C Ta C Ta C Ta C Ta C Ta C Ta C Ta C Ta C Ta C Ta C Ta C Ta C Ta C Te Te Te Te Ta Ta Te Te Te Te Te Te Te Te Ta Ta Te Te Te Te Te Te Te Te Ta Ta Te Te Te Te Te Te Te Te Ta Ta Te Te Te Te", "substrate_atoms": 108, "positions_from_the_learned_potential_A": [[1.58, 1.58, 7.05], [0.0, 3.15, 6.82], [0.0, 9.45, 9.18], [1.58, 1.58, 9.1], [1.58, 1.58, 11.36], [3.15, -0.0, 11.36], [0.0, 9.45, 13.61], [1.58, 1.57, 13.55], [1.58, 1.57, 15.75], [9.44, 9.44, 15.83], [9.44, 9.43, 17.9], [1.6, 1.56, 18.04], [1.58, 4.73, 7.05], [0.0, 6.3, 6.82], [0.0, 3.15, 9.18], [1.58, 4.73, 9.1], [1.58, 4.73, 11.36], [3.15, 3.15, 11.36], [0.0, 3.15, 13.6], [1.58, 4.73, 13.56], [1.52, 4.72, 15.78], [0.0, 3.14, 15.84], [0.03, 3.13, 17.97], [1.59, 4.72, 18.12], [1.58, 7.88, 7.05], [0.0, 0.0, 6.82], [0.0, 6.3, 9.18], [1.58, 7.88, 9.1], [1.58, 7.88, 11.36], [3.15, 6.3, 11.36], [9.45, 6.3, 13.62], [1.57, 7.87, 13.56], [1.58, 7.88, 15.77], [0.01, 6.31, 15.86], [9.45, 6.3, 17.97], [1.57, 7.87, 18.14], [4.73, 1.58, 7.05], [3.15, 3.15, 6.82], [3.15, 9.45, 9.18], [4.73, 1.58, 9.1], [4.73, 1.58, 11.36], [6.3, -0.0, 11.36], [3.15, 9.45, 13.59], [4.73, 1.57, 13.55], [4.7, 1.54, 15.73], [3.15, 9.44, 15.82], [3.14, 9.43, 17.95], [4.75, 1.59, 18.02], [4.73, 4.73, 7.05], [3.15, 6.3, 6.82], [3.15, 3.15, 9.18], [4.73, 4.73, 9.1], [4.73, 4.73, 11.36], [6.3, 3.15, 11.36], [3.15, 3.15, 13.6], [4.73, 4.72, 13.56], [4.76, 4.75, 15.76], [3.15, 3.16, 15.82], [3.17, 3.16, 17.88], [4.72, 4.71, 18.08], [4.73, 7.88, 7.05], [3.15, 0.0, 6.82], [3.15, 6.3, 9.18], [4.73, 7.88, 9.1], [4.73, 7.88, 11.36], [6.3, 6.3, 11.36], [3.15, 6.3, 13.61], [4.73, 7.87, 13.55], [4.72, 7.88, 15.75], [3.14, 6.29, 15.83], [3.13, 6.28, 17.9], [4.71, 7.89, 18.04], [7.88, 1.58, 7.05], [6.3, 3.15, 6.82], [6.3, 9.45, 9.18], [7.88, 1.58, 9.1], [7.88, 1.58, 11.36], [9.45, -0.0, 11.36], [6.3, 9.45, 13.6], [7.88, 1.57, 13.56], [7.9, 1.6, 15.75], [6.32, 9.45, 15.82], [6.32, 0.01, 17.88], [7.87, 1.57, 18.08], [7.88, 4.73, 7.05], [6.3, 6.3, 6.82], [6.3, 3.15, 9.18], [7.88, 4.73, 9.1], [7.88, 4.73, 11.36], [9.45, 3.15, 11.36], [6.3, 3.15, 13.6], [7.88, 4.72, 13.56], [7.9, 4.74, 15.77], [6.3, 3.14, 15.82], [6.31, 3.15, 17.89], [7.86, 4.7, 18.09], [7.88, 7.88, 7.05], [6.3, 0.0, 6.82], [6.3, 6.3, 9.18], [7.88, 7.88, 9.1], [7.88, 7.88, 11.36], [9.45, 6.3, 11.36], [6.3, 6.3, 13.61], [7.88, 7.88, 13.56], [7.87, 7.82, 15.78], [6.3, 6.3, 15.84], [6.29, 6.32, 17.97], [7.87, 7.88, 18.12], [6.2, 7.77, 31.58], [2.98, 9.27, 31.58], [9.0, 1.11, 30.44], [0.18, 6.47, 30.45], [4.59, 8.52, 29.35], [2.23, 1.43, 29.35], [7.32, 8.89, 28.48], [1.85, 8.15, 28.49], [0.32, 1.89, 27.23], [8.86, 5.7, 27.24], [6.44, 8.02, 25.13], [2.75, 9.05, 25.1], [8.92, 1.06, 23.88], [0.27, 6.57, 24.0], [4.6, 8.47, 22.95], [2.17, 1.44, 22.96], [7.27, 8.87, 21.94], [1.87, 8.16, 21.98], [0.36, 2.17, 20.8], [8.85, 5.7, 20.93], [1.48, 3.04, 31.58], [7.71, 4.55, 31.58], [4.27, 5.84, 30.44], [4.91, 1.75, 30.45], [9.32, 3.79, 29.35], [6.95, 6.16, 29.35], [2.6, 4.17, 28.48], [6.58, 3.42, 28.49], [5.04, 6.61, 27.23], [4.13, 0.98, 27.24], [1.72, 3.29, 25.13], [7.43, 4.28, 25.16], [4.21, 5.77, 23.89], [4.93, 1.78, 23.83], [9.31, 3.84, 23.04], [7.0, 6.16, 23.04], [2.57, 4.12, 21.94], [6.62, 3.47, 21.94], [5.33, 6.66, 20.8], [3.83, 0.68, 20.75]], "relaxed_positions_A": [[1.58, 1.58, 7.05], [0.0, 3.15, 6.82], [0.0, 9.45, 9.18], [1.58, 1.58, 9.1], [1.58, 1.58, 11.36], [3.15, 0.0, 11.36], [0.03, 9.47, 13.62], [1.57, 1.58, 13.54], [1.6, 1.54, 15.76], [9.42, 9.44, 15.83], [9.45, 9.44, 17.9], [1.59, 1.57, 18.01], [1.58, 4.73, 7.05], [0.0, 6.3, 6.82], [0.0, 3.15, 9.18], [1.58, 4.73, 9.1], [1.58, 4.73, 11.36], [3.15, 3.15, 11.36], [-0.0, 3.16, 13.61], [1.6, 4.73, 13.56], [1.48, 4.73, 15.78], [0.02, 3.14, 15.82], [0.02, 3.13, 17.96], [1.59, 4.73, 18.06], [1.58, 7.88, 7.05], [0.0, 0.0, 6.82], [0.0, 6.3, 9.18], [1.58, 7.88, 9.1], [1.58, 7.88, 11.36], [3.15, 6.3, 11.36], [9.43, 6.27, 13.61], [1.56, 7.86, 13.56], [1.62, 7.92, 15.77], [0.02, 6.32, 15.85], [9.44, 6.29, 18.0], [1.57, 7.87, 18.09], [4.73, 1.58, 7.05], [3.15, 3.15, 6.82], [3.15, 9.45, 9.18], [4.73, 1.58, 9.1], [4.73, 1.58, 11.36], [6.3, 0.0, 11.36], [3.15, 9.45, 13.61], [4.74, 1.59, 13.55], [4.68, 1.52, 15.74], [3.15, 9.45, 15.83], [3.16, 9.46, 17.98], [4.75, 1.6, 18.01], [4.73, 4.73, 7.05], [3.15, 6.3, 6.82], [3.15, 3.15, 9.18], [4.73, 4.73, 9.1], [4.73, 4.73, 11.36], [6.3, 3.15, 11.36], [3.14, 3.12, 13.61], [4.71, 4.72, 13.56], [4.8, 4.75, 15.76], [3.16, 3.19, 15.82], [3.17, 3.16, 17.89], [4.71, 4.72, 18.05], [4.73, 7.88, 7.05], [3.15, 0.0, 6.82], [3.15, 6.3, 9.18], [4.73, 7.88, 9.1], [4.73, 7.88, 11.36], [6.3, 6.3, 11.36], [3.16, 6.33, 13.62], [4.74, 7.87, 13.54], [4.69, 7.91, 15.76], [3.14, 6.27, 15.83], [3.14, 6.3, 17.9], [4.72, 7.89, 18.01], [7.88, 1.58, 7.05], [6.3, 3.15, 6.82], [6.3, 9.45, 9.18], [7.88, 1.58, 9.1], [7.88, 1.58, 11.36], [9.45, 0.0, 11.36], [6.27, 9.44, 13.62], [7.87, 1.56, 13.56], [7.9, 1.65, 15.76], [6.34, 9.46, 15.82], [6.32, 0.02, 17.89], [7.87, 1.56, 18.05], [7.88, 4.73, 7.05], [6.3, 6.3, 6.82], [6.3, 3.15, 9.18], [7.88, 4.73, 9.1], [7.88, 4.73, 11.36], [9.45, 3.15, 11.36], [6.32, 3.17, 13.61], [7.88, 4.73, 13.55], [7.88, 4.73, 15.77], [6.28, 3.13, 15.83], [6.31, 3.16, 17.9], [7.86, 4.71, 18.07], [7.88, 7.88, 7.05], [6.3, 0.0, 6.82], [6.3, 6.3, 9.18], [7.88, 7.88, 9.1], [7.88, 7.88, 11.36], [9.45, 6.3, 11.36], [6.31, 6.3, 13.61], [7.88, 7.9, 13.56], [7.88, 7.79, 15.78], [6.29, 6.32, 15.82], [6.28, 6.32, 17.96], [7.88, 7.89, 18.06], [6.32, 7.89, 31.72], [3.1, 9.4, 31.72], [9.12, 1.24, 30.59], [0.3, 6.6, 30.6], [4.71, 8.64, 29.5], [2.35, 1.56, 29.5], [7.45, 9.02, 28.63], [1.98, 8.27, 28.63], [0.44, 2.01, 27.38], [8.98, 5.83, 27.38], [6.61, 8.09, 25.19], [2.97, 9.27, 25.02], [9.0, 1.25, 23.95], [0.41, 6.72, 24.08], [4.92, 8.42, 22.96], [2.12, 1.77, 22.96], [7.5, 9.01, 22.0], [2.06, 8.36, 22.13], [0.41, 2.37, 20.8], [9.07, 5.92, 20.95], [1.6, 3.17, 31.72], [7.83, 4.67, 31.72], [4.39, 5.96, 30.59], [5.03, 1.87, 30.6], [9.44, 3.92, 29.5], [7.08, 6.28, 29.5], [2.72, 4.29, 28.63], [6.7, 3.55, 28.63], [5.17, 6.74, 27.38], [4.25, 1.1, 27.38], [1.79, 3.46, 25.19], [7.57, 4.42, 25.22], [4.4, 5.85, 23.95], [4.94, 1.79, 23.81], [9.39, 4.05, 23.04], [7.2, 6.24, 23.04], [2.71, 4.35, 22.0], [6.71, 3.56, 22.04], [5.52, 6.71, 20.8], [3.91, 0.76, 20.79]], "largest_force_eV_per_A": 0.075}, "run_times": ["structure search with the learned potential PET-MAD and D3 (148 atoms): 195 s on 16 vCPUs (Intel Xeon).", "r²SCAN+rVV10 relaxation of a slab in our DFT code, 3 runs (40 to 148 atoms): 42 to 494 s each on 16 vCPUs (AMD EPYC).", "r²SCAN+rVV10 single point of a slab in our DFT code, 3 runs (40 to 148 atoms): 43 to 479 s each on 16 vCPUs (AMD EPYC)."]}